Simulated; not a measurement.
{"material": "Pm-3m PdCu₃(110) on Pm-3m ScPt(110)", "family": "joints between two conductors", "design": {"substrate": "ScPt", "film": "PdCu3", "fit": 1}, "method": "One abrupt interface between two stoichiometric slabs in vacuum, at 0 K, with the film strained to the substrate. Indices are on the axes of each space group's standard setting. Each crystal was relaxed beforehand in r²SCAN+rVV10 in VASP. The learned potential PET-MAD ranked its faces and endings, and with D3 chose the arrangement, and but for magnetic metals and some other magnets set the film's thinning and inner displacements and each slab's far face, which DFT holds as they are. r²SCAN+rVV10 in our DFT code (PAW, 480 eV, dipole correction) relaxed up to 6 Å on each side of the interface, and the same atoms of each slab alone, for up to three pairs of endings. The values are those of the pair with the highest work of separation less the cost of its two cuts, which is the potential's less what the bare slabs gain in DFT.", "check_against_measurements": {"summary": "The works were compared with published values for 30 pairs. The 6 pairs of solid elements, whose values rest on estimated surface energies, were 0.27 J/m² off (root mean square), but the 24 of a metal on a carbide, nitride or boride, mostly measured as liquid drops and then raised by 28% (the median by which the solid metals' calculated surface energies exceed their liquids' measured surface tensions), were 1.3 J/m² too high on average, and their differences hardly beat predicting none (1.15 against 1.26 J/m²). The work functions of 41 faces, nearly all of elements, were 0.31 eV off, and 0.11 eV too low on average. Works between other compounds, and the distance, are unchecked. About a fifth of the library was added after this comparison: most of its magnets, ordered alloys and semimetals, every crystal of over 24 atoms, and those with Pr, Nd or a noble gas.", "properties": {"work of separation": {"bar": "missed, with an error in a change of 1.18 J/m², against a bar of 0.45 and 1.44 for predicting no change", "least_change_taken_as_resolved": "1.45 J/m²"}, "contact potential": {"bar": "missed, with an error in a change of 0.41 eV, against a bar of 0.30 and 0.82 for predicting no change", "least_change_taken_as_resolved": "0.45 eV"}}}, "warnings": ["Nothing tests how far the two crystals would react in time, or whether this interface could be grown. Other faces, endings or oxygen contents can give very different values."], "substrate": {"formula": "ScPt", "space_group": "Pm-3m", "lattice_lengths_A": [3.282, 3.282, 3.282], "face": "(110)", "cells_in_the_ending": 1, "outer_planes_before_relaxing": "ScPt, ScPt at 2.3 Å", "on_the_relaxed_bare_face": "each element's outermost atom lies at a depth of 0.0 Å for Sc and 0.2 Å for Pt", "bare_work_function_eV": 3.68}, "film": {"formula": "PdCu3", "space_group": "Pm-3m", "lattice_lengths_A": [3.665, 3.665, 3.665], "face": "(110)", "cells_in_the_ending": 1, "outer_planes_before_relaxing": "PdCu, Cu₂ at 1.3 Å, PdCu at 2.6 Å", "on_the_relaxed_bare_face": "each element's outermost atom lies at a depth of 0.0 Å for Pd and 0.0 Å for Cu", "note": "The lattice lengths are the unstrained crystal's, and the bare levels the strained film's.", "bare_work_function_eV": 4.48}, "fit": "3 cells of PdCu₃(110) on 4 of ScPt(110), with [1-11] along [001], in 60.9 Å² and 100 atoms; the film is strained by +3.4% and +3.4% in the plane and −1.7% along its normal", "values": {"work_of_separation_J_per_m2": 3.18, "shortest_distance_across_A": 2.53, "contact_potential_eV": 0.8}, "standard_errors": {}, "definitions": {"work_of_separation_J_per_m2": "The energy to part the interface into two relaxed slabs, with the film still strained.", "shortest_distance_across_A": "The shortest distance between an atom of the substrate and one of the film.", "contact_potential_eV": "The film's work function less the substrate's, on the bare faces that join."}, "search": ["the learned potential PET-MAD, with D3's dispersion, relaxed 32 placings of 2 pairs of endings, and has a work of separation of 3.50 J/m² for this one", "ScPt ends, before relaxing and in one cell of its face, in ScPt, ScPt at 2.3 Å", "PdCu₃ ends, before relaxing and in one cell of its face, in PdCu, Cu₂ at 1.3 Å, PdCu at 2.6 Å"], "other_endings": ["in the same DFT with PdCu₃ ending in Cu₂, PdCu at 1.3 Å, Cu₂ at 2.6 Å, which ranks 0.13 J/m² behind: contact potential +1.02 eV and work of separation 3.05 J/m², with a bare work function of 4.70 eV for PdCu₃ and Cu–Sc nearest across (its joined cell's furthest atom, of Cu, moved 0.47 Å)"], "bonding": "shortest distance across 2.53 Å (Pd–Sc, the film's atom first); contacts within 1.17 times their covalent radii and 0.7 Å of both atoms' shortest: Pd–Sc 9.8 per nm² at 2.53–2.84 Å, Cu–Sc 13.1 per nm² at 2.59–2.95 Å, Cu–Pt 6.6 per nm² at 2.63–2.64 Å, Pd–Pt 6.6 per nm² at 2.74–2.75 Å", "structure": {"cell_A": [[6.564, 0.0, 0.0], [0.0, 9.283, 0.0], [0.0, 0.0, 35.84]], "symbols": "Sc Pt Sc Pt Sc Pt Sc Pt Sc Pt Sc Pt Sc Pt Sc Pt Sc Pt Sc Pt Sc Pt Sc Pt Sc Pt Sc Pt Sc Pt Sc Pt Sc Pt Sc Pt Sc Pt Sc Pt Cu Cu Pd Cu Cu Cu Pd Cu Cu Cu Pd Cu Cu Cu Pd Cu Cu Cu Pd Cu Cu Cu Pd Cu Cu Cu Pd Cu Cu Cu Pd Cu Cu Cu Pd Cu Cu Cu Pd Cu Cu Cu Pd Cu Cu Cu Pd Cu Cu Cu Pd Cu Cu Cu Pd Cu Cu Cu Pd Cu", "substrate_atoms": 40, "positions_from_the_learned_potential_A": [[0.0, 9.27, 6.76], [1.64, 2.31, 7.02], [6.56, 2.31, 9.11], [1.64, 9.27, 9.07], [0.0, 0.0, 11.4], [1.64, 2.32, 11.4], [0.01, 2.31, 13.77], [1.56, 9.23, 13.69], [0.0, 9.23, 16.26], [1.68, 2.48, 15.84], [0.0, 4.63, 6.76], [1.64, 6.95, 7.02], [6.56, 6.95, 9.11], [1.64, 4.63, 9.07], [0.0, 4.64, 11.4], [1.64, 6.96, 11.4], [0.0, 6.95, 13.78], [1.57, 4.6, 13.67], [0.0, 4.67, 16.25], [1.77, 6.99, 15.82], [3.29, 9.27, 6.76], [4.92, 2.31, 7.02], [3.28, 2.31, 9.11], [4.92, 9.27, 9.07], [3.28, 0.0, 11.4], [4.92, 2.32, 11.4], [3.28, 2.31, 13.64], [5.0, 0.02, 13.67], [3.26, 0.01, 15.86], [4.89, 2.14, 15.82], [3.29, 4.63, 6.76], [4.92, 6.95, 7.02], [3.28, 6.95, 9.11], [4.92, 4.63, 9.07], [3.28, 4.64, 11.4], [4.92, 6.96, 11.4], [3.28, 6.95, 13.61], [5.0, 4.67, 13.69], [3.31, 4.61, 15.86], [4.8, 6.92, 15.82], [2.12, 3.12, 29.08], [0.05, 4.58, 29.08], [4.37, 3.85, 28.06], [6.56, 2.3, 28.05], [6.55, 4.63, 26.69], [2.19, 3.07, 26.69], [6.56, 2.3, 25.47], [4.37, 3.85, 25.49], [2.18, 3.08, 24.22], [6.56, 4.63, 24.22], [4.37, 3.85, 22.94], [6.56, 2.31, 22.94], [6.56, 4.62, 21.7], [2.18, 3.07, 21.66], [6.56, 2.3, 20.4], [4.35, 3.84, 20.44], [2.16, 3.14, 19.03], [0.03, 4.63, 19.18], [4.47, 3.83, 17.94], [6.56, 2.3, 17.86], [4.31, 6.21, 29.08], [2.24, 7.68, 29.08], [6.56, 6.95, 28.06], [2.18, 5.4, 28.05], [2.18, 7.73, 26.69], [4.38, 6.17, 26.69], [2.19, 5.4, 25.47], [6.56, 6.94, 25.49], [4.37, 6.17, 24.22], [2.18, 7.72, 24.22], [6.56, 6.95, 22.94], [2.18, 5.4, 22.94], [2.18, 7.72, 21.69], [4.37, 6.18, 21.69], [2.2, 5.4, 20.44], [6.56, 6.95, 20.44], [4.38, 6.13, 19.15], [2.17, 7.76, 19.15], [6.56, 6.94, 17.92], [2.15, 5.53, 17.98], [6.5, 0.02, 29.08], [4.43, 1.49, 29.08], [2.18, 0.76, 28.06], [4.37, 8.49, 28.05], [4.37, 1.54, 26.69], [0.0, 9.26, 26.69], [4.37, 8.49, 25.47], [2.18, 0.76, 25.49], [6.56, 9.27, 24.22], [4.37, 1.53, 24.22], [2.18, 0.76, 22.94], [4.37, 8.49, 22.94], [4.37, 1.54, 21.66], [6.56, 9.28, 21.7], [4.36, 8.49, 20.44], [2.2, 0.76, 20.44], [6.53, 9.26, 19.18], [4.39, 1.46, 19.03], [2.09, 0.78, 17.95], [4.4, 8.35, 17.98]], "relaxed_positions_A": [[0.0, 9.27, 6.76], [1.64, 2.31, 7.02], [6.56, 2.31, 9.11], [1.64, 9.27, 9.07], [0.0, 0.0, 11.4], [1.64, 2.32, 11.4], [0.0, 2.32, 13.75], [1.57, 9.24, 13.69], [-0.01, 9.23, 16.25], [1.66, 2.5, 15.84], [0.0, 4.63, 6.76], [1.64, 6.95, 7.02], [6.56, 6.95, 9.11], [1.64, 4.63, 9.07], [0.0, 4.64, 11.4], [1.64, 6.96, 11.4], [0.0, 6.96, 13.78], [1.57, 4.6, 13.68], [0.01, 4.68, 16.25], [1.77, 6.99, 15.84], [3.29, 9.27, 6.76], [4.92, 2.31, 7.02], [3.28, 2.31, 9.11], [4.92, 9.27, 9.07], [3.28, 0.0, 11.4], [4.92, 2.32, 11.4], [3.28, 2.32, 13.63], [4.99, 0.03, 13.68], [3.26, 0.01, 15.85], [4.9, 2.13, 15.84], [3.29, 4.63, 6.76], [4.92, 6.95, 7.02], [3.28, 6.95, 9.11], [4.92, 4.63, 9.07], [3.28, 4.64, 11.4], [4.92, 6.96, 11.4], [3.28, 6.96, 13.6], [4.99, 4.68, 13.69], [3.31, 4.62, 15.85], [4.8, 6.92, 15.84], [2.12, 3.12, 29.09], [0.05, 4.58, 29.09], [4.37, 3.85, 28.07], [6.56, 2.3, 28.07], [6.55, 4.63, 26.7], [2.19, 3.07, 26.7], [6.56, 2.3, 25.49], [4.37, 3.85, 25.5], [2.18, 3.08, 24.23], [6.56, 4.63, 24.23], [4.37, 3.85, 22.96], [6.56, 2.3, 22.96], [6.57, 4.62, 21.71], [2.18, 3.07, 21.67], [6.56, 2.3, 20.41], [4.36, 3.84, 20.45], [2.17, 3.15, 19.07], [0.03, 4.63, 19.2], [4.47, 3.82, 17.95], [6.56, 2.31, 17.89], [4.31, 6.21, 29.09], [2.24, 7.68, 29.09], [6.56, 6.95, 28.07], [2.18, 5.4, 28.07], [2.18, 7.72, 26.7], [4.38, 6.17, 26.7], [2.19, 5.4, 25.49], [6.56, 6.94, 25.5], [4.37, 6.17, 24.23], [2.18, 7.72, 24.23], [6.56, 6.95, 22.96], [2.18, 5.4, 22.96], [2.18, 7.72, 21.71], [4.38, 6.18, 21.71], [2.2, 5.4, 20.45], [6.56, 6.95, 20.45], [4.39, 6.12, 19.19], [2.17, 7.77, 19.19], [6.56, 6.95, 17.93], [2.16, 5.53, 17.99], [6.5, 0.02, 29.09], [4.43, 1.49, 29.09], [2.18, 0.76, 28.07], [4.37, 8.49, 28.07], [4.37, 1.54, 26.7], [0.0, 9.26, 26.7], [4.37, 8.49, 25.49], [2.18, 0.76, 25.5], [6.56, 9.27, 24.23], [4.37, 1.53, 24.23], [2.18, 0.76, 22.96], [4.37, 8.49, 22.96], [4.38, 1.54, 21.67], [6.55, 9.28, 21.71], [4.36, 8.49, 20.45], [2.2, 0.76, 20.45], [6.53, 9.26, 19.2], [4.39, 1.46, 19.07], [2.09, 0.79, 17.95], [4.4, 8.36, 17.99]], "largest_force_eV_per_A": 0.023}, "run_times": ["structure search with the learned potential PET-MAD and D3 (100 atoms): 195 s on 16 vCPUs (AMD EPYC).", "r²SCAN+rVV10 relaxation of a slab in our DFT code, 5 runs (40 to 100 atoms): 30 to 528 s each on 16 vCPUs (AMD EPYC, Intel Xeon).", "r²SCAN+rVV10 single point of a slab in our DFT code, 5 runs (40 to 100 atoms): 20 to 419 s each on 16 vCPUs (AMD EPYC, Intel Xeon)."]}